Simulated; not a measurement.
{"formula": "Mg6Ga2Al", "space_group": "C2/m", "property": "optical response and colour of a metal", "method": {"name": "r²SCAN", "program": "dft", "known_error": "In our tests on 21 metals, its reflectance near 633 nm missed the measured one by 4 percentage points in the median, but by 19 to 28 in copper, TiN and AuAl₂, and in an earlier test by 38 in VN."}, "notes": ["The spectrum is that of independent particles, without local fields or spin–orbit coupling. The free electrons' damping isn't calculated, but taken as 0.1 eV. The transitions between bands are smeared by 0.1 eV, and their lifetimes, which would smooth peaks and dips, are left out.", "A reflectance is a flat surface's at normal incidence, and the colour is that of its mirror reflection in daylight. They and ε are means over polarisations. The film is free-standing and has that mean ε, and the sunlight is AM1.5G. The sphere is far smaller than the wavelength, and a value for a range is a mean over photon energy.", "The lowest plasmon is taken as the first energy at which ε₁ rises through zero with an ε₂ under 2, or under 5 if that zero is sharp. The strongest peak of energy loss can lie far higher. Over 8 eV ε₁ often grazes zero, so the plasmon can be many eV wide, and another zero could have counted. Its energy hasn't been tested against measurement."], "structure": {"cell": {"a": 9.648, "b": 4.285, "c": 9.069, "beta": 107.96}, "sites": [["Mg", "4i", -0.0036, 0, 0.3215], ["Mg", "4i", 0.332, 0, 0.1034], ["Mg", "4i", 0.3312, 0, 0.4445], ["Ga", "4i", 0.3357, 0, 0.7786], ["Al", "2a", 0, 0, 0]], "relaxed_in": "r²SCAN", "starting_structure": "a calculated one from the Alexandria database"}, "values": {"unscreened_plasma_energy_of_free_electrons_eV": 7.32, "least_unscreened_plasma_energy_over_polarisations_eV": 7.04, "polarisation_of_plasmon_and_onset": "none, as they are those of the mean ε", "lowest_plasmon_eV": 12.52, "interband_onset_eV": null, "reflectance_percent": {"450 nm": 86, "550 nm": 84, "633 nm": 84, "650 nm": 85}, "permittivity_at_633_nm": {"ε1": -34, "ε2": 21}, "interband_ε2": {"0.5 eV": 129, "0.75 eV": 87, "1 eV": 58, "1.25 eV": 51, "1.5 eV": 43, "2 eV": 19, "3 eV": 6.1, "5 eV": 1.2}, "plasmonic_quality_−ε1/ε2_at_633_nm": 1.6, "colour_CIELAB": {"L*": 94, "a*": 0, "b*": -1, "C*": 1}, "sunlight_absorbed_by_an_opaque_piece_percent": 15, "daylight_through_a_10_nm_film_percent": 15, "width_of_hyperbolic_range_eV": 0.0, "absorption_of_a_small_sphere_in_water_um2_per_um3": {"400 to 700 nm": 5.6, "700 to 1350 nm": 1.6}, "mean_interband_ε2_from_800_to_2500_nm": 69}, "ground_state": {"method": "r²SCAN", "program": "dft", "energy_above_hull_meV_per_atom": 77, "magnetic_order": "none"}, "notes_on_the_results": {"notes": ["The free electrons' plasma energy is 7.32 eV (7.8 along b, 7.1 at 53° from a and 7.0 at 35° from c). With the transitions between bands, the lowest plasmon lies at 12.52 eV, where the mean ε₁ rises through zero and ε₂, with the free electrons' part, is 0.07.", "The mean ε₂ of the transitions between bands is already over 1 at 0.3 eV, the lowest energy that is looked at, so no onset is given. A clear window, in which it stays under 1 just above the plasmon, is looked for only where the plasmon lies under 5 eV.", "At 633 nm, depending on the polarisation, the reflectance runs from 82 to 87%, a contrast of 5 points.", "The absorption of a small sphere of it in water has no strong, clear peak between 0.5 and 5 eV, but rises to 103 μm² per μm³ by 5 eV. The sphere's plasmon needs ε₁ near −3.5 and a small ε₂."]}, "run_times": {"this_property": ["r²SCAN single point with independent-particle optics (9 atoms, 320 k-points, 160-point k-mesh for the optics, 99 bands, k·p interpolation between the k-points): 1.9 min on 4 vCPUs (AMD EPYC)."]}}